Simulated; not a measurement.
{"formula": "NaHgAs", "space_group": "Fddd", "property": "refractive index and optical absorption", "method": {"name": "r²SCAN+rVV10 by independent particles, moved to HSE06's gap, without excitons, local fields, phonons or spin–orbit coupling", "program": "dft", "known_error": "In our tests on 54 crystals with direct gaps over 1.2 eV, it missed the refractive index measured below the gap by 3% on average, while Abbe numbers were about a quarter too high, and absorption near the edge was often only half the measured."}, "notes": ["If p, d or f levels of Hg form a band edge, spin–orbit coupling mixes them, which can brighten a weak or forbidden transition, though not one that parity forbids, and can shrink the spread between polarisations.", "The onsets share the error of HSE06's gap. In our tests on 150 semiconductors to which it gave 1 to 4 eV, HSE06 missed the measured gap by 0.3 eV on average, and was up to about 1 eV too narrow in ionic ones.", "Coordinates of k are in the reciprocal axes of the conventional cell.", "The remaining notes are on the crystal's structure and ground state.", "Without spin–orbit coupling, a narrow gap in r²SCAN+rVV10 of a compound of Sb, Te, Hg or Tl can be too wide as well as too narrow."], "caution": "Some of these results are doubtful; see the notes after them.", "values": {"refractive_index_at_long_wavelengths": 2.85, "electronic_permittivity": 8.14, "refractive_index_at_589_nm": 3.52, "refractive_index_at_589_nm_by_polarisation": {"along a": 3.43, "along b": 3.4, "along c": 3.73}, "birefringence_at_long_wavelengths": 0.226, "birefringence_at_589_nm": 0.329, "abbe_number": null, "onset_of_direct_absorption_at_1_per_μm_eV": 1.93, "onset_above_band_gap_eV": 0.54, "onset_of_direct_absorption_at_10_per_μm_eV": 2.42, "direct_absorption_at_589_nm_per_μm": 1.8, "efficiency_of_an_ideal_solar_cell_0.5_μm_thick_by_direct_absorption_percent": 15.8}, "structure": {"origin_choice": 2, "cell": {"a": 10.118, "b": 10.224, "c": 12.827}, "sites": [["Na", "16g", 0.125, 0.125, 0.488], ["Hg", "16c", 0, 0, 0], ["As", "16f", 0.125, 0.3921, 0.125]], "relaxed_in": "r²SCAN+rVV10", "starting_structure": "a calculated one from the Open Quantum Materials Database"}, "ground_state": {"method": "r²SCAN+rVV10", "program": "dft", "energy_above_hull_meV_per_atom": 20, "magnetic_order": "none"}, "notes_on_the_results": {"notes": ["Every transition is moved up by 0.38 eV, which makes the least direct gap 1.84 eV, as in HSE06. The band gap in HSE06 is 1.39 eV, and without phonons nothing is absorbed between the two.", "The transition across r²SCAN+rVV10's least direct gap, at a point near k = (0, 0.84, 0.01), is weak: its Kane energy 2|p|²/m is 0.93 eV, as a mean over polarisations (0.00 along a, 0.00 along b and 2.8 along c). The first transition at that point whose mean Kane energy is 1 eV or more lies 1.13 eV higher.", "Some polarisation reaches 1 per μm at 1.86 eV, and at 2.26 eV all of them do, a spread of 0.41 eV. By axis, it is first reached at 2.19 eV along a, 2.26 eV along b and 1.86 eV along c.", "Up to 9 eV, the mean ε₂, smoothed by 0.1 eV, has a peak of 17 at 3.4 eV.", "Light of 589 nm lies above the direct gap, so the index there is the real part of a complex one, which we haven't tested and which can change fast with the wavelength. The mean index rises by 0.7510 from 656 to 486 nm, for an Abbe number of 3.4, which doesn't count, since the crystal absorbs at or near those wavelengths.", "Sunlight (AM1.5G) offers 33.3 mA/cm² above the band gap of 1.39 eV, of which a film 500 nm thick on a mirror, with no reflection at its front, absorbs 16.0 by direct transitions. With only the radiative loss of a perfect absorber with that gap, a film's efficiency would be 15.8%. With so indirect a gap a real film also absorbs with a phonon's help, as silicon does, and could be far more efficient.", "The remaining notes are on the crystal's structure and ground state.", "Another structure of this formula, one built by analogy with a form of NaCdAs, in space group Pnma, lies 6 meV per atom below the crystal."]}, "run_times": {"this_property": ["HSE06 single point with band energies (12 atoms, 4×4×4 k-mesh, bands at 5 k-points): 31 s on 16 vCPUs (AMD EPYC).", "r²SCAN+rVV10 single point with independent-particle optics (12 atoms, 5×5×5 k-mesh, 148 bands, k·p interpolation between the k-points): 64 s on 4 vCPUs (AMD EPYC).", "r²SCAN+rVV10 single point with independent-particle optics (12 atoms, 5×5×5 k-mesh, 1 k-point for the optics, 19 empty bands): 27 s on 4 vCPUs (AMD EPYC).", "Together these used 14 vCPU-minutes."]}}